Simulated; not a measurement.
{"material": "monolayer SnSe on Mg(10-10)", "family": "contacts to monolayer semiconductors", "design": {"channel": "SnSe", "contact": "Mg", "face": "(10-10)"}, "system": "monolayer SnSe on Mg(10-10)", "channel": "SnSe", "contact": "Mg", "contact_structure": "hcp", "contact_face": "(10-10)", "method": "One unstrained sheet on a slab of the contact, relaxed in r²SCAN+rVV10 by our DFT code, with 0.1 eV of Gaussian smearing, from a structure that the learned potential PET-MAD had chosen and relaxed. The free sheet's HSE06 band edges, with spin–orbit shifts from r²SCAN in VASP, are placed by the electrostatic potential at the sheet's innermost atoms. The values are the cells' weighted mean.", "check_against_measurements": {"summary": "Against published spectra of 18 monolayers on clean conductors (such as those of Bruix et al.), hole barriers were 0.20 eV off (root mean square, and 0.64 at worst), and the change from one channel to another 0.13 eV off, while three monolayer transistors' electron barriers (Xing et al. and Liu et al.) were 0.16 to 0.63 eV under the calculated ones. The change from one contact to another is much less sure: in those spectra it was 0.23 eV off, no better than predicting no change (0.20), and in devices, mostly of thicker flakes that were calculated as one sheet, it was 0.34 eV off against 0.42, a gain that rests on one laboratory's series, with only 5 of 14 large calculated changes measured at half their size or more. One more measured contact gave no result, as its relaxation didn't settle. A later comparison, with one spectrum each of MoSSe, WSSe, PtTe₂, phosphorene, arsenene and PbI₂ (such as that of Sakano et al.), was worse: their hole barriers were 0.38 eV off (0.73 for phosphorene), and a change of channel 0.41 eV, against 0.73 for predicting none. Beyond those, only the dichalcogenides of Mo and W, PtSe₂, InSe and GaSe were compared. The other properties, the metallic compounds and most of the other contacts weren't.", "properties": {"electron barrier": {"bar": "missed, with an error of 0.23 eV in a change of contact in spectra, against 0.20 for predicting no change, though it met the bar in devices and, over all the spectra, for a change of channel", "least_change_taken_as_resolved": "0.45 eV"}, "hole barrier": {"bar": "missed, with an error of 0.23 eV in a change of contact in spectra, against 0.20 for predicting no change, though it met the bar in devices and, over all the spectra, for a change of channel", "least_change_taken_as_resolved": "0.45 eV"}}, "failed": {"a barrier's change between two contacts, against spectra": "an error in a change of 0.23 eV, against a bar of 0.40 and 0.20 for predicting no change, though it beat that against devices"}}, "limits": "This is an ideal, clean and static contact to an undoped sheet, unlike a metal that is evaporated straight onto one. The free sheet's edges are moved rigidly, which leaves out the contact's screening of the gap and the mixing of their states. Barriers read from transistors can be far lower. Only pure Fe, Co and Ni have spin, and no charge density wave is looked for, though a contact's free top layer can relax into one. The sheet can shift one thin slab's work function by up to about 0.3 eV.", "caution": "Some of these results are doubtful; see the notes after them.", "definitions": "The electron barrier is the sheet's conduction edge less the Fermi level, and the hole barrier the Fermi level less its valence edge. The spacing is between the two facing planes of atoms. The work of separation parts the two without letting either relax.", "free_sheet": {"structure": "puckered", "lattice_A": [4.163, 4.5], "ionisation_energy_eV": 4.752, "electron_affinity_eV": 3.206}, "values": {"electron_barrier_eV": 0.386, "hole_barrier_eV": 1.159, "work_function_of_slab_underside_eV": 3.71, "vacuum_level_change_on_adding_sheet_eV": 0.173, "rigid_work_of_separation_J_per_m2": 0.778, "spacing_between_outer_planes_A": 2.425}, "cells": [{"contact_thickness": "8 planes", "contact_strains": [0.014, -0.0109], "area_A2": 131.15, "weight": 0.5, "values": {"electron_barrier_eV": 0.395, "hole_barrier_eV": 1.15, "work_function_of_slab_underside_eV": 3.733, "vacuum_level_change_on_adding_sheet_eV": 0.164, "rigid_work_of_separation_J_per_m2": 0.764, "spacing_between_outer_planes_A": 2.434}, "largest_force_eV_per_A": 0.038, "structure_from_learned_potential": {"cell_A": [[4.163, 4.5, 0.0], [-16.653, 13.501, 0.0], [0.0, 0.0, 28.793]], "symbols": ["Sn", "Sn", "Se", "Se", "Sn", "Sn", "Se", "Se", "Sn", "Sn", "Se", "Se", "Sn", "Sn", "Se", "Se", "Sn", "Sn", "Se", "Se", "Sn", "Sn", "Se", "Se", "Sn", "Sn", "Se", "Se", "Mg", "Mg", "Mg", "Mg", "Mg", "Mg", "Mg", "Mg", "Mg", "Mg", "Mg", "Mg", "Mg", "Mg", "Mg", "Mg", "Mg", "Mg", "Mg", "Mg", "Mg", "Mg", "Mg", "Mg", "Mg", "Mg", "Mg", "Mg", "Mg", "Mg", "Mg", "Mg", "Mg", "Mg", "Mg", "Mg", "Mg", "Mg", "Mg", "Mg", "Mg", "Mg", "Mg", "Mg", "Mg", "Mg", "Mg", "Mg", "Mg", "Mg", "Mg", "Mg", "Mg", "Mg", "Mg", "Mg", "Mg", "Mg", "Mg", "Mg", "Mg", "Mg", "Mg", "Mg"], "positions_A": [[-13.635, 19.916, 18.496], [-11.255, 21.955, 21.563], [-13.803, 19.704, 21.315], [-11.768, 22.035, 18.792], [-9.496, 14.945, 18.195], [-7.457, 17.161, 21.168], [-9.517, 15.413, 20.942], [-7.482, 17.718, 18.36], [-9.45, 20.073, 18.25], [-7.221, 21.928, 21.326], [-9.247, 20.152, 21.092], [-7.236, 22.529, 18.549], [-5.738, 9.863, 18.446], [-3.781, 12.254, 21.513], [-5.816, 10.394, 21.212], [-3.663, 12.512, 18.717], [-5.53, 14.56, 18.274], [-3.557, 16.865, 21.414], [-5.613, 15.127, 21.021], [-3.502, 17.328, 18.626], [-1.441, 5.929, 18.809], [0.772, 7.961, 21.793], [-1.815, 5.712, 21.475], [0.331, 7.987, 19.07], [-1.661, 9.889, 18.733], [0.381, 12.215, 21.723], [-1.718, 10.409, 21.411], [0.465, 12.526, 18.976], [1.028, 4.99, 16.141], [0.007, -0.05, 16.021], [-2.109, 5.594, 15.945], [-5.176, 6.25, 15.947], [-7.275, 11.838, 16.083], [-8.263, 6.854, 16.105], [-10.444, 12.328, 16.022], [-13.546, 12.902, 16.126], [2.079, 2.22, 15.14], [-11.466, 15.171, 15.135], [-1.07, 2.767, 15.204], [-4.178, 3.348, 15.248], [-6.191, 9.061, 15.173], [-3.097, 8.478, 15.239], [-9.346, 9.573, 15.122], [-12.515, 10.114, 15.121], [2.602, 4.782, 13.32], [-15.091, 13.22, 13.32], [-0.52, 5.344, 13.32], [-3.643, 5.907, 13.32], [-5.724, 11.532, 13.32], [-6.765, 6.469, 13.32], [-8.847, 12.094, 13.32], [-11.969, 12.657, 13.32], [-13.01, 15.47, 12.437], [-9.888, 14.907, 12.437], [0.52, 2.531, 12.437], [-2.602, 3.094, 12.437], [-4.684, 8.719, 12.437], [-1.561, 8.157, 12.437], [-7.806, 9.282, 12.437], [-10.928, 9.844, 12.437], [4.163, 4.5, 10.546], [-13.53, 12.938, 10.546], [1.041, 5.063, 10.546], [-2.082, 5.625, 10.546], [-4.163, 11.251, 10.546], [-5.204, 6.188, 10.546], [-7.286, 11.813, 10.546], [-10.408, 12.376, 10.546], [-11.449, 15.188, 9.704], [-8.326, 14.626, 9.704], [2.082, 2.25, 9.704], [-1.041, 2.813, 9.704], [-3.122, 8.438, 9.704], [0.0, 7.875, 9.704], [-6.245, 9.0, 9.704], [-9.367, 9.563, 9.704], [-15.091, 13.22, 7.761], [-11.969, 12.657, 7.761], [2.602, 4.782, 7.761], [-0.52, 5.344, 7.761], [-6.765, 6.469, 7.761], [-3.643, 5.907, 7.761], [-5.724, 11.532, 7.761], [-8.847, 12.094, 7.761], [-9.888, 14.907, 7.0], [-10.928, 9.844, 7.0], [-13.01, 15.47, 7.0], [0.52, 2.531, 7.0], [-1.561, 8.157, 7.0], [-2.602, 3.094, 7.0], [-4.684, 8.719, 7.0], [-7.806, 9.282, 7.0]]}, "structure_after_dft": {"cell_A": [[4.163, 4.5, 0.0], [-16.653, 13.501, 0.0], [0.0, 0.0, 28.793]], "symbols": ["Sn", "Sn", "Se", "Se", "Sn", "Sn", "Se", "Se", "Sn", "Sn", "Se", "Se", "Sn", "Sn", "Se", "Se", "Sn", "Sn", "Se", "Se", "Sn", "Sn", "Se", "Se", "Sn", "Sn", "Se", "Se", "Mg", "Mg", "Mg", "Mg", "Mg", "Mg", "Mg", "Mg", "Mg", "Mg", "Mg", "Mg", "Mg", "Mg", "Mg", "Mg", "Mg", "Mg", "Mg", "Mg", "Mg", "Mg", "Mg", "Mg", "Mg", "Mg", "Mg", "Mg", "Mg", "Mg", "Mg", "Mg", "Mg", "Mg", "Mg", "Mg", "Mg", "Mg", "Mg", "Mg", "Mg", "Mg", "Mg", "Mg", "Mg", "Mg", "Mg", "Mg", "Mg", "Mg", "Mg", "Mg", "Mg", "Mg", "Mg", "Mg", "Mg", "Mg", "Mg", "Mg", "Mg", "Mg", "Mg", "Mg"], "positions_A": [[-13.568, 19.891, 18.506], [-11.246, 21.978, 21.543], [-13.772, 19.743, 21.32], [-11.68, 22.074, 18.76], [-9.5, 14.964, 18.246], [-7.458, 17.137, 21.198], [-9.527, 15.399, 21.039], [-7.489, 17.675, 18.38], [-9.447, 20.027, 18.276], [-7.252, 21.877, 21.339], [-9.306, 20.099, 21.162], [-7.308, 22.408, 18.549], [-5.787, 9.892, 18.464], [-3.779, 12.216, 21.489], [-5.825, 10.346, 21.249], [-3.692, 12.452, 18.708], [-5.55, 14.552, 18.3], [-3.565, 16.826, 21.406], [-5.628, 15.084, 21.069], [-3.527, 17.294, 18.629], [-1.37, 5.92, 18.787], [0.801, 8.014, 21.701], [-1.741, 5.795, 21.457], [0.373, 8.042, 18.988], [-1.678, 9.919, 18.73], [0.393, 12.242, 21.639], [-1.703, 10.383, 21.422], [0.449, 12.538, 18.897], [1.029, 4.966, 16.124], [0.025, -0.047, 16.006], [-2.111, 5.603, 15.915], [-5.169, 6.285, 15.932], [-7.283, 11.882, 16.093], [-8.263, 6.909, 16.1], [-10.449, 12.353, 16.035], [-13.528, 12.923, 16.106], [2.095, 2.227, 15.144], [-11.449, 15.176, 15.123], [-1.066, 2.76, 15.199], [-4.173, 3.351, 15.268], [-6.204, 9.105, 15.169], [-3.105, 8.513, 15.26], [-9.355, 9.617, 15.121], [-12.514, 10.133, 15.123], [2.602, 4.782, 13.284], [-15.091, 13.22, 13.284], [-0.52, 5.344, 13.284], [-3.643, 5.907, 13.284], [-5.724, 11.532, 13.284], [-6.765, 6.469, 13.284], [-8.847, 12.094, 13.284], [-11.969, 12.657, 13.284], [-13.01, 15.47, 12.446], [-9.888, 14.907, 12.446], [0.52, 2.531, 12.446], [-2.602, 3.094, 12.446], [-4.684, 8.719, 12.446], [-1.561, 8.157, 12.446], [-7.806, 9.282, 12.446], [-10.928, 9.844, 12.446], [4.163, 4.5, 10.53], [-13.53, 12.938, 10.53], [1.041, 5.063, 10.53], [-2.082, 5.625, 10.53], [-4.163, 11.251, 10.53], [-5.204, 6.188, 10.53], [-7.286, 11.813, 10.53], [-10.408, 12.376, 10.53], [-11.449, 15.188, 9.74], [-8.326, 14.626, 9.74], [2.082, 2.25, 9.74], [-1.041, 2.813, 9.74], [-3.122, 8.438, 9.74], [0.0, 7.875, 9.74], [-6.245, 9.0, 9.74], [-9.367, 9.563, 9.74], [-15.091, 13.22, 7.759], [-11.969, 12.657, 7.759], [2.602, 4.782, 7.759], [-0.52, 5.344, 7.759], [-6.765, 6.469, 7.759], [-3.643, 5.907, 7.759], [-5.724, 11.532, 7.759], [-8.847, 12.094, 7.759], [-9.888, 14.907, 7.024], [-10.928, 9.844, 7.024], [-13.01, 15.47, 7.024], [0.52, 2.531, 7.024], [-1.561, 8.157, 7.024], [-2.602, 3.094, 7.024], [-4.684, 8.719, 7.024], [-7.806, 9.282, 7.024]]}}, {"contact_thickness": "10 planes", "contact_strains": [0.014, -0.0109], "area_A2": 131.15, "weight": 0.5, "values": {"electron_barrier_eV": 0.377, "hole_barrier_eV": 1.168, "work_function_of_slab_underside_eV": 3.687, "vacuum_level_change_on_adding_sheet_eV": 0.182, "rigid_work_of_separation_J_per_m2": 0.791, "spacing_between_outer_planes_A": 2.416}, "largest_force_eV_per_A": 0.036, "structure_from_learned_potential": {"cell_A": [[4.163, 4.5, 0.0], [-16.653, 13.501, 0.0], [0.0, 0.0, 31.557]], "symbols": ["Sn", "Sn", "Se", "Se", "Sn", "Sn", "Se", "Se", "Sn", "Sn", "Se", "Se", "Sn", "Sn", "Se", "Se", "Sn", "Sn", "Se", "Se", "Sn", "Sn", "Se", "Se", "Sn", "Sn", "Se", "Se", "Mg", "Mg", "Mg", "Mg", "Mg", "Mg", "Mg", "Mg", "Mg", "Mg", "Mg", "Mg", "Mg", "Mg", "Mg", "Mg", "Mg", "Mg", "Mg", "Mg", "Mg", "Mg", "Mg", "Mg", "Mg", "Mg", "Mg", "Mg", "Mg", "Mg", "Mg", "Mg", "Mg", "Mg", "Mg", "Mg", "Mg", "Mg", "Mg", "Mg", "Mg", "Mg", "Mg", "Mg", "Mg", "Mg", "Mg", "Mg", "Mg", "Mg", "Mg", "Mg", "Mg", "Mg", "Mg", "Mg", "Mg", "Mg", "Mg", "Mg", "Mg", "Mg", "Mg", "Mg", "Mg", "Mg", "Mg", "Mg", "Mg", "Mg", "Mg", "Mg", "Mg", "Mg", "Mg", "Mg", "Mg", "Mg", "Mg", "Mg"], "positions_A": [[-13.636, 19.918, 21.256], [-11.246, 21.958, 24.324], [-13.797, 19.704, 24.076], [-11.764, 22.036, 21.553], [-9.49, 14.945, 20.953], [-7.453, 17.162, 23.925], [-9.513, 15.412, 23.699], [-7.477, 17.72, 21.119], [-9.444, 20.083, 21.006], [-7.214, 21.929, 24.079], [-9.24, 20.155, 23.847], [-7.23, 22.532, 21.302], [-5.732, 9.863, 21.206], [-3.778, 12.258, 24.271], [-5.81, 10.396, 23.972], [-3.656, 12.514, 21.475], [-5.527, 14.558, 21.029], [-3.554, 16.865, 24.174], [-5.608, 15.129, 23.778], [-3.497, 17.327, 21.386], [-1.438, 5.929, 21.574], [0.778, 7.959, 24.557], [-1.811, 5.713, 24.239], [0.337, 7.986, 21.834], [-1.653, 9.888, 21.498], [0.388, 12.219, 24.488], [-1.713, 10.414, 24.172], [0.472, 12.528, 21.741], [1.028, 4.99, 18.903], [0.005, -0.048, 18.785], [-2.109, 5.593, 18.713], [-5.175, 6.25, 18.715], [-7.273, 11.839, 18.844], [-8.261, 6.855, 18.867], [-10.442, 12.328, 18.786], [-13.548, 12.904, 18.894], [2.08, 2.219, 17.892], [-11.466, 15.171, 17.886], [-1.07, 2.769, 17.956], [-4.18, 3.348, 17.999], [-6.189, 9.06, 17.924], [-3.097, 8.477, 17.99], [-9.344, 9.574, 17.874], [-12.514, 10.115, 17.872], [2.602, 4.782, 16.087], [-15.091, 13.22, 16.087], [-0.52, 5.344, 16.087], [-3.643, 5.907, 16.087], [-5.724, 11.532, 16.087], [-6.765, 6.469, 16.087], [-8.847, 12.094, 16.087], [-11.969, 12.657, 16.087], [-13.01, 15.47, 15.179], [-9.888, 14.907, 15.179], [0.52, 2.531, 15.179], [-2.602, 3.094, 15.179], [-4.684, 8.719, 15.179], [-1.561, 8.157, 15.179], [-7.806, 9.282, 15.179], [-10.928, 9.844, 15.179], [4.163, 4.5, 13.315], [-13.53, 12.938, 13.315], [1.041, 5.063, 13.315], [-2.082, 5.625, 13.315], [-4.163, 11.251, 13.315], [-5.204, 6.188, 13.315], [-7.286, 11.813, 13.315], [-10.408, 12.376, 13.315], [-11.449, 15.188, 12.439], [-8.326, 14.626, 12.439], [2.082, 2.25, 12.439], [-1.041, 2.813, 12.439], [-3.122, 8.438, 12.439], [0.0, 7.875, 12.439], [-6.245, 9.0, 12.439], [-9.367, 9.563, 12.439], [-15.091, 13.22, 10.552], [-11.969, 12.657, 10.552], [2.602, 4.782, 10.552], [-0.52, 5.344, 10.552], [-6.765, 6.469, 10.552], [-3.643, 5.907, 10.552], [-5.724, 11.532, 10.552], [-8.847, 12.094, 10.552], [-9.888, 14.907, 9.706], [-10.928, 9.844, 9.706], [-13.01, 15.47, 9.706], [0.52, 2.531, 9.706], [-1.561, 8.157, 9.706], [-2.602, 3.094, 9.706], [-4.684, 8.719, 9.706], [-7.806, 9.282, 9.706], [-13.53, 12.938, 7.768], [-10.408, 12.376, 7.768], [4.163, 4.5, 7.768], [1.041, 5.063, 7.768], [-5.204, 6.188, 7.768], [-2.082, 5.625, 7.768], [-4.163, 11.251, 7.768], [-7.286, 11.813, 7.768], [-8.326, 14.626, 7.0], [-9.367, 9.563, 7.0], [-11.449, 15.188, 7.0], [2.082, 2.25, 7.0], [0.0, 7.875, 7.0], [-1.041, 2.813, 7.0], [-3.122, 8.438, 7.0], [-6.245, 9.0, 7.0]]}, "structure_after_dft": {"cell_A": [[4.163, 4.5, 0.0], [-16.653, 13.501, 0.0], [0.0, 0.0, 31.557]], "symbols": ["Sn", "Sn", "Se", "Se", "Sn", "Sn", "Se", "Se", "Sn", "Sn", "Se", "Se", "Sn", "Sn", "Se", "Se", "Sn", "Sn", "Se", "Se", "Sn", "Sn", "Se", "Se", "Sn", "Sn", "Se", "Se", "Mg", "Mg", "Mg", "Mg", "Mg", "Mg", "Mg", "Mg", "Mg", "Mg", "Mg", "Mg", "Mg", "Mg", "Mg", "Mg", "Mg", "Mg", "Mg", "Mg", "Mg", "Mg", "Mg", "Mg", "Mg", "Mg", "Mg", "Mg", "Mg", "Mg", "Mg", "Mg", "Mg", "Mg", "Mg", "Mg", "Mg", "Mg", "Mg", "Mg", "Mg", "Mg", "Mg", "Mg", "Mg", "Mg", "Mg", "Mg", "Mg", "Mg", "Mg", "Mg", "Mg", "Mg", "Mg", "Mg", "Mg", "Mg", "Mg", "Mg", "Mg", "Mg", "Mg", "Mg", "Mg", "Mg", "Mg", "Mg", "Mg", "Mg", "Mg", "Mg", "Mg", "Mg", "Mg", "Mg", "Mg", "Mg", "Mg", "Mg"], "positions_A": [[-13.566, 19.907, 21.247], [-11.229, 21.983, 24.299], [-13.764, 19.744, 24.063], [-11.68, 22.077, 21.512], [-9.486, 14.962, 20.997], [-7.454, 17.14, 23.943], [-9.519, 15.395, 23.787], [-7.476, 17.684, 21.128], [-9.43, 20.056, 21.015], [-7.24, 21.882, 24.076], [-9.294, 20.108, 23.911], [-7.287, 22.428, 21.283], [-5.781, 9.883, 21.204], [-3.778, 12.212, 24.242], [-5.817, 10.347, 23.986], [-3.679, 12.46, 21.459], [-5.529, 14.572, 21.046], [-3.553, 16.832, 24.158], [-5.613, 15.096, 23.823], [-3.503, 17.312, 21.378], [-1.379, 5.919, 21.548], [0.807, 8.003, 24.477], [-1.747, 5.781, 24.216], [0.365, 8.03, 21.764], [-1.688, 9.897, 21.485], [0.388, 12.227, 24.419], [-1.703, 10.376, 24.171], [0.448, 12.526, 21.679], [1.031, 4.963, 18.886], [0.022, -0.047, 18.764], [-2.111, 5.601, 18.685], [-5.174, 6.282, 18.702], [-7.289, 11.874, 18.854], [-8.268, 6.903, 18.867], [-10.452, 12.35, 18.789], [-13.532, 12.925, 18.883], [2.094, 2.224, 17.883], [-11.453, 15.174, 17.867], [-1.063, 2.762, 17.941], [-4.175, 3.35, 18.005], [-6.209, 9.098, 17.915], [-3.11, 8.509, 17.998], [-9.359, 9.61, 17.864], [-12.516, 10.132, 17.868], [2.602, 4.782, 16.055], [-15.091, 13.22, 16.055], [-0.52, 5.344, 16.055], [-3.643, 5.907, 16.055], [-5.724, 11.532, 16.055], [-6.765, 6.469, 16.055], [-8.847, 12.094, 16.055], [-11.969, 12.657, 16.055], [-13.01, 15.47, 15.178], [-9.888, 14.907, 15.178], [0.52, 2.531, 15.178], [-2.602, 3.094, 15.178], [-4.684, 8.719, 15.178], [-1.561, 8.157, 15.178], [-7.806, 9.282, 15.178], [-10.928, 9.844, 15.178], [4.163, 4.5, 13.296], [-13.53, 12.938, 13.296], [1.041, 5.063, 13.296], [-2.082, 5.625, 13.296], [-4.163, 11.251, 13.296], [-5.204, 6.188, 13.296], [-7.286, 11.813, 13.296], [-10.408, 12.376, 13.296], [-11.449, 15.188, 12.46], [-8.326, 14.626, 12.46], [2.082, 2.25, 12.46], [-1.041, 2.813, 12.46], [-3.122, 8.438, 12.46], [0.0, 7.875, 12.46], [-6.245, 9.0, 12.46], [-9.367, 9.563, 12.46], [-15.091, 13.22, 10.546], [-11.969, 12.657, 10.546], [2.602, 4.782, 10.546], [-0.52, 5.344, 10.546], [-6.765, 6.469, 10.546], [-3.643, 5.907, 10.546], [-5.724, 11.532, 10.546], [-8.847, 12.094, 10.546], [-9.888, 14.907, 9.748], [-10.928, 9.844, 9.748], [-13.01, 15.47, 9.748], [0.52, 2.531, 9.748], [-1.561, 8.157, 9.748], [-2.602, 3.094, 9.748], [-4.684, 8.719, 9.748], [-7.806, 9.282, 9.748], [-13.53, 12.938, 7.776], [-10.408, 12.376, 7.776], [4.163, 4.5, 7.776], [1.041, 5.063, 7.776], [-5.204, 6.188, 7.776], [-2.082, 5.625, 7.776], [-4.163, 11.251, 7.776], [-7.286, 11.813, 7.776], [-8.326, 14.626, 7.034], [-9.367, 9.563, 7.034], [-11.449, 15.188, 7.034], [2.082, 2.25, 7.034], [0.0, 7.875, 7.034], [-1.041, 2.813, 7.034], [-3.122, 8.438, 7.034], [-6.245, 9.0, 7.034]]}}], "notes_on_the_results": {"known_limit": "For monolayer SnSe on Mg(10-10), the barriers depend on where in the sheet its HSE06 edges are lined up. If r²SCAN+rVV10's potential is read at the face that is away from the contact, in place of the innermost atoms, the electron barrier is about 0.16 eV higher, and the hole barrier as much lower, which is 10% of the sheet's gap. Which reading is the better is untested here, so that is an uncertainty, and not a correction. Both come from the same runs of our DFT code, and differ because the contact doesn't shift the potential evenly through the sheet.", "notes": ["in the first cell, the atoms of the sheet's lowest plane lie from 2.21 to 2.75 Å over the contact's top plane, and the barriers are means over places that differ by up to 0.13 eV", "in the second cell, the atoms of the sheet's lowest plane lie from 2.19 to 2.74 Å over the contact's top plane, and the barriers are means over places that differ by up to 0.13 eV", "some of the sheet's atoms lie about a bond's length from the contact's, so mixed states may lie in its gap"]}, "run_times": ["starting structure from the learned potential PET-MAD, 2 runs (92 to 108 atoms): 63 to 121 s each on 16 vCPUs (AMD EPYC).", "r²SCAN+rVV10 relaxation in our DFT code (92 atoms): 463 s on 16 vCPUs (AMD EPYC).", "r²SCAN+rVV10 single point in our DFT code, 2 runs (92 to 108 atoms): 124 to 163 s each on 60 vCPUs (AMD EPYC, Intel Xeon).", "r²SCAN+rVV10 single points on the whole and its two parts in our DFT code (92 atoms): 492 s on 16 vCPUs (AMD EPYC).", "r²SCAN+rVV10 relaxation in our DFT code (108 atoms): 371 s on 60 vCPUs (Intel Xeon).", "r²SCAN+rVV10 single points on the whole and its two parts in our DFT code (108 atoms): 342 s on 60 vCPUs (Intel Xeon)."]}